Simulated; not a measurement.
{"reaction": "HfCp2Br2 → HfCp2Br + Br", "what": "Loss of Br from dibromobis(cyclopentadienyl)hafnium as a radical, in the gas", "ligands": {"Cp": "cyclopentadienyl"}, "about": "Each species is calculated as one uncharged molecule in vacuum, in its lowest form found, whatever its form in a real solid, liquid or vapour. Molecules are chosen to fill series, and some have never been made.", "series": ["Loss of Br from MCp2Br2 as a radical, in the gas", "Loss of X from HfCp2X2 as a radical, in the gas", "Loss of Br from HfBrₙCp₄₋ₙ as a radical, in the gas"], "method": {"program": "The DFT code, in Gaussian basis sets, with all electrons and scalar relativity (X2C).", "structures": "Shapes, conformers and spins were searched with the learned potential OrbMol-v2. The lowest few of each spin were then relaxed in PBE0-D3(BJ), which also gave the harmonic vibrations. That used x2c-TZVPPall on C and H, and the energies' basis on other atoms.", "energies": "Single points on those structures, each with a search for lower electronic states, in x2c-TZVPPall (quadruple zeta from K on) with added diffuse functions, and with no counterpoise correction. Open shells are unrestricted, and so is a singlet where that lowers it. Each species has the spin that is lowest in ωB97M-V, which is the main method. ωB97M(2) is a double hybrid. Its second-order term can fail badly for a partly filled d shell, above all in the first row.", "thermal_terms": "An ideal gas at 1 bar, of rigid rotors with PBE0-D3(BJ)'s unscaled harmonic vibrations. The entropy of modes under about 100 cm⁻¹ is damped by Grimme's formula. Only one conformer counts, so entropies and free energies of floppy molecules are rough. All the methods share these terms, and the spin–orbit shift.", "charges_and_bond_orders": "Intrinsic charges and spin populations come from the DFT code's own form of intrinsic atomic orbitals, and bond orders are Wiberg–Mayer indices in similar orbitals.", "spin_orbit_coupling": "Its shift is that of self-consistent two-component PBE0, in a triple-zeta basis with spin–orbit core potentials on heavy atoms. A light degenerate radical has its first-order lowering instead, and a free F, Cl or Br atom has its hydride's shift plus that lowering (an atom's from the DFT code's built-in PBE atom)."}, "check_against_measurements": "This reaction counts as unchecked, as the check had too few cases like it. On 30 measured transition metals' bond enthalpies (nearly all to F, Cl or methyl, and none of them to Zr or Hf), ωB97M-V is off by a mean of 18 kJ/mol (4.8%), and passes the marks that were set beforehand.", "check_of_the_search": "Of 139 random reactions that were searched again, with 2.5 times the effort and other random starts, 0 of 263 species and 2 of 32 saddles came out over 4 kJ/mol lower. The largest fall in a barrier was 41 kJ/mol (13%). The reaction enthalpies moved by a mean of 0.1 kJ/mol (0.04%). That leaves out 1 whose repeat hadn't ended.", "products_less_reactants": {"enthalpy_at_298_K_kJ_per_mol": {"ωB97M-V": 374.8, "PBE0-D3(BJ)": 377.3, "r²SCAN-D4": 377.0, "ωB97M(2)": 387.8}, "agreement": "The 4 values agree on its sign. They span 13 kJ/mol, or 3% of ωB97M-V's.", "no_value": {"CCSD(T)": "A run failed, or lacked memory."}, "its_parts_kJ_per_mol": {"ωB97M-V electronic energy": 395.0, "spin–orbit shift": -15.7, "PBE0-D3(BJ) zero-point energy": -6.0, "heating to 298 K": 1.5}, "PBE0-D3(BJ)_entropy_at_298_K_J_per_mol_K": 145, "ωB97M-V_Gibbs_energy_at_1_bar_kJ_per_mol": {"298 K": 332, "500 K": 302, "700 K": 273}, "D3(BJ)_dispersion's_part_of_PBE0's_value_kJ_per_mol": 17.2}, "the_broken_bond_in_PBE0-D3(BJ)": {"ligand": "Br", "distances_Å": {"Hf–Br": 2.563}, "bond_order": 0.9, "relaxed_force_constant_N_per_m": 147, "ligand's_intrinsic_charge_e": -0.38, "ligand's_Bader_charge_e": -0.64, "electronic_energy_to_part_the_unrelaxed_fragments_kJ_per_mol": 440, "their_relaxation_afterwards_kJ_per_mol": {"the rest": -43, "the ligand": 0}}, "ceilings_on_the_rate": {"method": "A rough ceiling, as no path was searched: the equilibrium constant, times the rate at which the two products would rejoin if every collision of hard spheres 5 Å across did so, and at most kT/h. A barrier to rejoining, a change of spin or the need to line up makes the real rate lower, perhaps by powers of ten. It's the forward rate alone, in the high-pressure limit, so a small molecule at a reactor's pressure can be far slower, and a surface far faster. The rates aren't checked against measurements, and an error of 10 kJ/mol changes one 8-fold at 300 °C. The methods share their entropies, whose error can be tenfold too, and isn't in the spread.", "200 °C": {"log10_of_the_rate_per_s": {"ωB97M-V": -24.1, "PBE0-D3(BJ)": -24.4, "r²SCAN-D4": -24.4, "ωB97M(2)": -25.6}, "spread_across_methods_in_powers_of_ten": 1.4, "in_ωB97M-V": {"set_by": "the products' parting", "ΔH_kJ_per_mol": 375, "log10_of_the_prefactor_of_exp(−ΔH/RT)_per_s": 17.2}}, "300 °C": {"log10_of_the_rate_per_s": {"ωB97M-V": -16.9, "PBE0-D3(BJ)": -17.2, "r²SCAN-D4": -17.1, "ωB97M(2)": -18.1}, "spread_across_methods_in_powers_of_ten": 1.2, "in_ωB97M-V": {"set_by": "the products' parting", "ΔH_kJ_per_mol": 374, "log10_of_the_prefactor_of_exp(−ΔH/RT)_per_s": 17.2}}, "400 °C": {"log10_of_the_rate_per_s": {"ωB97M-V": -11.9, "PBE0-D3(BJ)": -12.1, "r²SCAN-D4": -12.1, "ωB97M(2)": -12.9}, "spread_across_methods_in_powers_of_ten": 1.0, "in_ωB97M-V": {"set_by": "the products' parting", "ΔH_kJ_per_mol": 374, "log10_of_the_prefactor_of_exp(−ΔH/RT)_per_s": 17.1}}}, "species": [{"species": "HfCp2Br2", "name": "dibromobis(cyclopentadienyl)hafnium", "formula": "C10H10Br2Hf", "spin": "singlet", "starts_relaxed": {"by the learned potential": 32, "by DFT, until clearly higher": 1}, "in_PBE0-D3(BJ)": {"bonds_to_the_centre": [{"ligand": "Cp", "count": 2, "binds": "by 5 of its 5 possible donor atoms", "distances_Å": {"Hf–C": [2.471, 2.484, 2.501, 2.516, 2.516]}, "sum_of_those_bonds'_orders": 1.31, "ligand's_intrinsic_charge_e": -0.2}, {"ligand": "Br", "count": 2, "distances_Å": {"Hf–Br": 2.563}, "bond_order": 0.9, "relaxed_force_constant_N_per_m": 147, "ligand's_intrinsic_charge_e": -0.38}], "angles_degrees": {"Br–Hf–Br": [99], "Br–Hf–Cp": [105, 107], "Cp–Hf–Cp": [129]}, "centre's_charge_e": {"intrinsic": 1.15, "Bader": 2.19}, "dipole_moment_D": 4.77, "highest_filled_level_eV": -6.82, "orbital_gap_eV": 5.11, "zero_point_energy_kJ_per_mol": 450.7, "entropy_at_298_K_J_per_mol_K": 493, "strongest_harmonic_infrared_bands_[cm⁻¹,km/mol]": [[208, 53], [304, 19], [836, 282], [842, 61], [1042, 26]], "atoms_Å": "Hf 0.000 0.000 0.000; C -2.336 0.203 -0.868; C -2.086 -1.166 -0.679; C -1.074 -1.556 -1.592; C -0.736 -0.426 -2.367; C -1.496 0.662 -1.911; H -3.026 0.809 -0.303; H -2.574 -1.806 0.038; H -0.658 -2.545 -1.700; H 0.015 -0.394 -3.138; H -1.428 1.678 -2.263; C 0.089 -2.107 1.311; C 1.423 -1.689 1.171; C 1.583 -0.483 1.893; C 0.349 -0.165 2.485; C -0.587 -1.150 2.107; H -0.344 -2.997 0.883; H 2.188 -2.181 0.591; H 2.484 0.106 1.946; H 0.140 0.708 3.080; H -1.625 -1.182 2.403; Br 2.183 0.396 -1.284; Br -0.452 2.414 0.733"}}, {"species": "HfCp2Br", "name": "bromobis(cyclopentadienyl)hafnium", "formula": "C10H10BrHf", "spin": "doublet", "⟨S²⟩_in_ωB97M-V": 0.752, "starts_relaxed": {"by the learned potential": 32, "by DFT, until clearly higher": 1}, "in_PBE0-D3(BJ)": {"bonds_to_the_centre": [{"ligand": "Cp", "count": 2, "binds": "by 5 of its 5 possible donor atoms", "distances_Å": {"Hf–C": [2.437, 2.447, 2.465, 2.477, 2.493]}, "sum_of_those_bonds'_orders": 1.39, "ligand's_intrinsic_charge_e": -0.28}, {"ligand": "Br", "count": 1, "distances_Å": {"Hf–Br": 2.548}, "bond_order": 0.91, "relaxed_force_constant_N_per_m": 157, "ligand's_intrinsic_charge_e": -0.4}], "angles_degrees": {"Br–Hf–Cp": [112], "Cp–Hf–Cp": [136]}, "centre's_charge_e": {"intrinsic": 0.96, "Bader": 1.83}, "centre's_intrinsic_spin_population": 0.92, "dipole_moment_D": 3.32, "highest_filled_level_eV": -4.48, "orbital_gap_eV": 3.04, "zero_point_energy_kJ_per_mol": 444.8, "entropy_at_298_K_J_per_mol_K": 462, "strongest_harmonic_infrared_bands_[cm⁻¹,km/mol]": [[800, 113], [819, 36], [826, 94], [900, 23], [1039, 27]], "atoms_Å": "Hf 0.000 0.000 0.000; C 0.359 -0.005 -2.467; C 0.223 1.337 -2.074; C -1.086 1.523 -1.561; C -1.762 0.282 -1.675; C -0.862 -0.669 -2.211; H 1.257 -0.461 -2.853; H 1.002 2.082 -2.106; H -1.512 2.454 -1.223; H -2.787 0.099 -1.399; H -1.077 -1.705 -2.420; C -1.701 0.061 1.783; C -1.879 -1.147 1.068; C -0.730 -1.954 1.261; C 0.137 -1.249 2.134; C -0.458 -0.016 2.450; H -2.401 0.880 1.837; H -2.740 -1.412 0.477; H -0.577 -2.950 0.878; H 1.112 -1.577 2.457; H -0.017 0.760 3.057; Br 2.447 0.581 0.410"}}, {"species": "Br", "name": "bromine atom", "formula": "Br", "smiles": "[Br]", "spin": "doublet", "⟨S²⟩_in_ωB97M-V": 0.752}], "run_times": ["search over shapes, conformers and spins, with the learned potential OrbMol-v2, 2 runs (22 to 23 atoms): 143 to 160 s each on 4 vCPUs (AMD EPYC).", "PBE0-D3(BJ) relaxations and vibrations, in the DFT code, 2 runs (22 to 23 atoms): 594 to 788 s each on 16 vCPUs (AMD EPYC).", "single points in four functionals, with PBE0's charges and bond orders, in the DFT code, 2 runs (22 to 23 atoms): 277 to 367 s each on 16 vCPUs (AMD EPYC).", "PBE0-D3(BJ) relaxations and vibrations, in the DFT code (1 atoms): 7 s on 4 vCPUs (Intel Xeon).", "single points in four functionals, with PBE0's charges and bond orders, in the DFT code (1 atoms): 12 s on 4 vCPUs (Intel Xeon).", "PBE0 single points without and with spin–orbit coupling, in the DFT code, 2 runs (22 to 23 atoms): 64 to 271 s each on 8 vCPUs (AMD EPYC).", "CCSD(T) in a triple-zeta basis, and MP2 in a quadruple-zeta one, in the DFT code (23 atoms): 82 s on one H200.", "CCSD(T), not tried on CPUs once it had given no value on a GPU: 3 s on 4 vCPUs (AMD EPYC).", "PBE0 single points without and with spin–orbit coupling, in the DFT code (2 atoms): 3 s on 4 vCPUs (AMD EPYC).", "CCSD(T) in a triple-zeta basis, and MP2 in a quadruple-zeta one, in the DFT code (1 atoms): 4 s on 4 vCPUs (AMD EPYC).", "PBE0-D3(BJ) single points of the two unrelaxed fragments, in the DFT code (22 atoms): 62 s on 8 vCPUs (AMD EPYC)."]}